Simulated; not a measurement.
{"formula": "MnO2", "space_group": "P4_2/mnm", "property": "magnetic ground state among collinear orders", "method": {"name": "r²SCAN+U (U = 1.7 eV on Mn)", "program": "dft", "known_error": "On oxides and halides with a U in our tests, it told rightly whether a magnet has a net moment or is an antiferromagnet in 158 of 184, missed measured ordered moments by 0.3 μB on average, and gave an order to 10 of 11 that really have none. Its competing phases and elements may have used one too. Put on one zero, their energies agreed within 0.13 meV per atom in nine of ten, but about one magnetic run in fifty ended in another state."}, "notes": ["The moments are spins alone, and a site's is that within a sphere whose radius is about 0.4 of its atom's shortest bond.", "In our tests on oxides, the gap in r²SCAN with a U missed measured ones by 0.5 eV on average, and was about as often too wide as too narrow."], "caution": "Some of these results are doubtful; see the notes after them.", "structure": {"cell": {"a": 4.387, "c": 2.879}, "sites": [["Mn", "2a", 0, 0, 0], ["O", "4f", 0.3052, 0.3052, 0]], "relaxed_in": "r²SCAN+U (U = 1.7 eV on Mn)", "starting_structure": "a calculated one from the Materials Project"}, "values": {"magnetic_order": "antiferromagnetic", "kind_of_order_is_decided_in_this_method": true, "net_moment_μB_per_formula_unit": 0.0, "site_moments_μB": {"Mn": [2.52, -2.52]}, "list_of_orders": [{"order": "the ground state's order (spins opposed in none of the Mn–Mn pairs at 2.88 Å, all at 3.43 Å and none at 4.35 Å)", "energy_meV_per_magnetic_atom": -26}, {"order": "spins opposed in half of the Mn–Mn pairs at 2.88 Å, 3/4 at 3.43 Å and half at 4.35 Å", "energy_meV_per_magnetic_atom": -26}, {"order": "spins opposed in half of the Mn–Mn pairs at 2.88 Å, 3/4 at 3.43 Å and none at 4.35 Å", "energy_meV_per_magnetic_atom": -25}, {"order": "spins opposed in all of the Mn–Mn pairs at 2.88 Å, half at 3.43 Å and all at 4.35 Å", "energy_meV_per_magnetic_atom": -23}, {"order": "parallel spins", "energy_meV_per_magnetic_atom": 0}]}, "measured": ["The measured magnetic order is antiferromagnetic, in a screw-type helix, at low temperature (quoted by Mahajan et al., arXiv:2106.00520, 2021).", "The measured ordered moment of its Mn atoms is 2.34 μB (quoted by Okabe et al., arXiv:2401.02109, 2024).", "A real order can be non-collinear, or repeat over a longer distance than any of the few arrangements that are calculated.", "An ordered moment that is measured by neutrons includes the orbital part, and in an antiferromagnet is lowered by zero-point fluctuations of the spins, while a calculated one is the spin within a sphere."], "ground_state": {"method": "r²SCAN+U", "program": "dft", "energy_above_hull_meV_per_atom": 0}, "notes_on_the_results": {"notes": ["By their coarse meshes of k-points, the list's energies can be several meV off.", "The crystal's relaxation began in space group Pnnm with 6 atoms in the primitive cell, and ended within 0.03 Å of the higher symmetry of space group P4_2/mnm.", "Spins are parallel out to 2.88 Å, and opposed in all of the Mn–Mn pairs at 3.42 Å and in none at 4.39 Å. The spins form alternating (010) layers, 2.2 Å apart.", "This is the lowest state found from 19 collinear starts. The list's distances and energies, per Mn, are from rougher runs with fewer k-points, on the structure relaxed from parallel spins. With the two compared states relaxed and with the full k-points, this state lies 30 meV per Mn below parallel spins. The list leaves out further states, from −22 up."]}}